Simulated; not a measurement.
{"formula": "Ti2PdCuGa2", "space_group": "P-6m2", "property": "orbital make-up of the electronic states", "method": {"name": "r²SCAN, with Löwdin's projections of the states", "program": "our DFT code", "known_error": "In our tests on 61 crystals, our DFT code and VASP agreed within 0.05 eV on a centre and 1 point on a share nine times in ten, but another choice of orbitals often changes a share by 10 to 60% of itself, and typically moves a centre by 0.1 eV, or by 0.3 for an early metal's d and 0.7 for a metal's p."}, "notes": ["Our DFT code projects the states on free atoms' orbitals, made orthogonal by Löwdin's method, and our own script averages over energy, so counts and shares are approximate.", "A shell's centre is the mean energy of the middle 80% of its filled states, over all its element's atoms, and its marks are the means around their 10% and 90% points. Its count includes its share of the bonds, so a formally empty shell has one too.", "Energies are from the Fermi level, and states are counted down to −12 eV, or −17 for Ti 3d, Ga 4s and Ga 4p. A shell may have gaps between its marks, so its centre is a mean and needn't be a level. Weight in a distant band can pull a mark far out, and the centre too.", "Densities of states are of both spins, and are converged to about 5%, except beside narrow peaks and in dips. Those at the Fermi level are averaged over about 0.1 eV, so beside a steep edge they take in its tail.", "The rest of the states lies in shells that aren't named, such as most elements' outer s, or in no orbital, as between the atoms. Most metals' empty p shells aren't projected on, so their neighbours' counts and shares take in part of that weight.", "The remaining notes are on the crystal's structure and ground state.", "r²SCAN can give a metal moments that are too large, or that the real one lacks, and can choose the wrong order."], "caution": "The crystal's structure or ground state is in some doubt; see the notes after the results.", "structure": {"cell": {"a": 4.276, "c": 5.657}, "sites": [["Ti", "2g", 0, 0, 0.2483], ["Pd", "1c", "1/3", "2/3", 0], ["Cu", "1f", "2/3", "1/3", 0.5], ["Ga", "1d", "1/3", "2/3", 0.5], ["Ga", "1e", "2/3", "1/3", 0]], "relaxed_in": "r²SCAN", "starting_structure": "a calculated one from the Open Quantum Materials Database"}, "values": {"filled_shells": {"Ti 3d": {"electrons_per_atom": 2.8, "centre_eV": -1.8, "lower_mark_eV": -5.1, "upper_mark_eV": -0.3}, "Pd 4d": {"electrons_per_atom": 9.2, "centre_eV": -3.99, "lower_mark_eV": -5.4, "upper_mark_eV": -2.3}, "Cu 3d": {"electrons_per_atom": 9.7, "centre_eV": -3.54, "lower_mark_eV": -4.3, "upper_mark_eV": -2.6}, "Ga 4s": {"electrons_per_atom": 1.2, "centre_eV": -7.0, "lower_mark_eV": -8.9, "upper_mark_eV": -2.3}, "Ga 4p": {"electrons_per_atom": 2.7, "centre_eV": -3.0, "lower_mark_eV": -6.0, "upper_mark_eV": -0.7}}, "states_at_the_fermi_level_per_eV_per_atom": 0.41, "mean_states_per_eV_per_atom_in_ranges_from_the_fermi_level": {"−1.5 to 0 eV": 0.64, "−0.3 to 0 eV": 0.51, "0 to 0.3 eV": 0.45, "0 to 1.5 eV": 0.81}, "shares_at_the_fermi_level_percent": {"Ti 3d": 62, "Ga 4p": 20, "Pd 4d": 7, "Cu 3d": 5, "Ga 4s": 1, "the rest": 5}, "states_at_the_fermi_level_per_eV_per_atom_of_its_element": {"Ti 3d": 0.77, "Pd 4d": 0.16, "Cu 3d": 0.13, "Ga 4s": 0.011, "Ga 4p": 0.24}}, "ground_state": {"method": "r²SCAN", "program": "our DFT code", "energy_above_hull_meV_per_atom": 16, "magnetic_order": "ferromagnetic", "kind_of_order_is_decided_in_this_method": false}, "notes_on_the_results": {"notes": ["Within 1.5 eV of the Fermi level the density of states, per eV and atom and averaged over about 0.1 eV, is highest (1.11) at +0.80 eV. Within 1.5 eV of the Fermi level it is lowest (0.41) at −0.05 eV.", "The remaining notes are on the crystal's structure and ground state.", "The magnetic order is undecided, since the lowest states are too close to rank with confidence."]}, "run_times": {"this_property": ["Our DFT code, r²SCAN single point with density of states (6 atoms, 700 k-points, 3,888-point k-mesh for the density of states, spin-polarised): 43 s on 16 vCPUs (AMD EPYC)."]}}